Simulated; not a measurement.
{"formula": "Ce3WN6", "space_group": "Cmc2_1", "property": "Bader charges", "method": {"name": "r²SCAN, with Bader's analysis of the density", "program": "our DFT code", "known_error": "In our tests on over 100 crystals, our DFT code's and VASP's mean charges of an element differed by 0.01 e in the median, and by about 0.3 e at most, in perchlorates, where our DFT code's match a calculation with all the electrons."}, "notes": ["Sites are numbered by element in the order of the structure's list, and are given only where an element's atoms differ by 0.05 e or more.", "A Bader charge is not an oxidation state: in a salt it's usually smaller, and in an alloy it also counts how the atoms share the space.", "Our own script averages the atoms' charges, and gives any maximum of the density on a bond between two like atoms of a non-metal or metalloid to those atoms.", "The values leave out spin–orbit coupling.", "The remaining notes are on the crystal's structure and ground state.", "The gap in r²SCAN is typically 20 to 30% too narrow, by our tests."], "structure": {"cell": {"a": 9.188, "b": 11.678, "c": 5.597}, "sites": [["Ce", "4a", 0, 0.1023, 0], ["Ce", "8b", 0.1989, 0.3967, 0.0263], ["W", "4a", 0, 0.3038, 0.5681], ["N", "4a", 0, 0.2897, 0.2293], ["N", "4a", 0, 0.45, 0.6928], ["N", "8b", 0.1539, 0.2378, 0.7299], ["N", "8b", 0.1597, 0.0099, 0.2713]], "relaxed_in": "r²SCAN", "starting_structure": "a calculated one from the Alexandria database"}, "values": {"mean_charges_e": {"Ce": 2.12, "W": 2.35, "N": -1.45}, "charges_of_unlike_sites_e": {"N1": -1.53, "N2": -1.45, "N3": -1.44, "N4": -1.43}, "mean_basin_volumes_Å3": {"Ce": 16.6, "W": 12.6, "N": 14.6}}, "ground_state": {"method": "r²SCAN", "program": "our DFT code", "energy_above_hull_meV_per_atom": 0, "magnetic_order": "none"}, "run_times": {"this_property": ["Our DFT code, r²SCAN single point with Bader charges (20 atoms, 120 k-points): 3.8 min on 4 vCPUs (Intel Xeon)."]}}